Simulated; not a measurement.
{"formula": "Hf6PtIn2", "space_group": "P-62m", "property": "relaxed structure and formation energy", "method": {"name": "r²SCAN", "program": "dft", "known_error": "On alloys and other crystals with few anions or none in our tests, it missed measured formation enthalpies by 0.05 eV per atom and volumes by 1.5% on average. Its competing phases and elements may have used any of our builds. Put on one zero, their energies agreed within 0.13 meV per atom in nine of ten, but about one magnetic run in fifty ended in another state."}, "notes": ["A learned potential took the relaxation's first steps, and DFT finished it. No distortion of lower symmetry was looked for, except any that an order of spins or orbitals brings, so the crystal may be unstable against one.", "The values with spin–orbit coupling rest on a further run, with no atom moved. All the others leave it out.", "The hull is built from a list of measured and predicted phases of these elements, in the same method. Most of those were relaxed by a learned potential and then loosely by DFT, which in a few left the potential's cell as it was.", "In our tests the cohesive energies of 22 transition metals missed by 0.4 eV per atom on average, and a compound carries its elements' errors in proportion.", "The states at the Fermi level are averaged over about 0.1 eV.", "A label such as Hf1 counts that element's sites, in the structure's order.", "The formation energy is relative to hcp Hf, fcc Pt and tetragonal In.", "Our list of phases has no other structure of this formula, so none was compared."], "values": {"formation_energy_eV_per_atom": -0.432, "energy_above_hull_meV_per_atom": 0, "cohesive_energy_eV_per_atom": 5.84, "band_gap_eV": 0.0, "states_at_fermi_level_per_eV_per_atom": 0.72, "unenhanced_sommerfeld_coefficient_mJ_per_K2_per_mol_of_atoms": 1.7, "density_g_per_cm3": 12.89, "volume_Å3_per_atom": 21.41, "magnetic_order": "none", "formation_energy_with_spin_orbit_eV_per_atom": -0.438, "band_gap_with_spin_orbit_eV": 0.0, "states_at_fermi_level_with_spin_orbit_per_eV_per_atom": 0.73, "dimensions_of_bonding": 3, "is_polar": false, "nearest_neighbours_Å": {"Hf–Pt": 2.69, "Hf–In": 3.02}, "neighbours": {"Hf1": "4 In at 3.02 Å, 1 Pt at 3.17 Å and 8 Hf (4 at 3.27, 2 at 3.30 and 2 at 3.41 Å)", "Hf2": "2 Pt at 2.69 Å (79° apart), 2 In at 3.04 Å and 10 Hf at 3.27 to 3.61 Å", "Pt": "9 Hf (6 at 2.69 and 3 at 3.17 Å)", "In": "9 Hf (6 at 3.02 and 3 at 3.04 Å) and 2 In at 3.41 Å"}, "shortest_distances_of_other_pairs_Å": {"Pt–Pt": 3.41}, "lowest_mixture_of_other_formulas": [{"formula": "Hf2In", "space_group": "I4/mmm", "share_of_atoms": 0.667, "formation_energy_eV_per_atom": -0.22, "structure_is_by_analogy": true}, {"formula": "Hf2Pt", "space_group": "Fd-3m", "share_of_atoms": 0.333, "formation_energy_eV_per_atom": -0.846, "structure_is_by_analogy": true}], "energy_above_that_mixture_meV_per_atom": -3}, "structure": {"cell": {"a": 8.076, "c": 3.411}, "sites": [["Hf", "3f", 0.3926, 0, 0], ["Hf", "3g", 0.7421, 0, 0.5], ["Pt", "1a", 0, 0, 0], ["In", "2d", "1/3", "2/3", 0.5]], "relaxed_in": "r²SCAN", "before_relaxation": {"source": "a calculated one from the Alexandria database", "space_group": "P-62m", "cell": {"a": 8.119, "c": 3.402}, "sites": [["Hf", "3f", 0.3911, 0, 0], ["Hf", "3g", 0.7407, 0, 0.5], ["Pt", "1a", 0, 0, 0], ["In", "2d", "1/3", "2/3", 0.5]]}}, "notes_on_the_results": {"notes": ["The relaxed crystal is itself among the listed phases, one built by analogy with a form of Hf₆PtAl₂.", "No lower state came from starting with parallel or opposed spins."]}, "run_times": {"relaxation_and_ground_state": ["The learned potential PET-MAD, first guess at the structure, which DFT may not use (9 atoms): 9 s on 4 vCPUs (Intel Xeon).", "r²SCAN single point, 15 runs (9 atoms): from 19 s (250 k-points, light settings) to 63 s (250 k-points, spin-polarised, light settings) on 4 vCPUs (AMD EPYC), summing to 10 min.", "r²SCAN single point, 3 runs (18 atoms, spin-polarised, light settings): from 31 s (5×5×5 k-mesh) to 45 s (180 k-points) on 16 vCPUs (AMD EPYC), summing to 1.8 min.", "r²SCAN relaxation (9 atoms, 275 k-points, 6 steps): 49 s on 4 vCPUs (AMD EPYC).", "r²SCAN single point with band energies (9 atoms, 300 k-points, bands at 118 k-points): 15 s on 16 vCPUs (AMD EPYC).", "r²SCAN single point with density of states (9 atoms, 144 k-points, 1,152-point k-mesh for the density of states): 40 s on 4 vCPUs (AMD EPYC).", "r²SCAN+SOC single point with density of states (9 atoms, 144 k-points, 1,152-point k-mesh for the density of states): 43 s on 16 vCPUs (AMD EPYC).", "Together these used 91 vCPU-minutes."]}}